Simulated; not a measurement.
{"formula": "Sm5Si3C", "space_group": "P6_3/mcm", "property": "plasma frequency and Fermi velocity", "method": {"name": "r²SCAN", "program": "Our DFT code and BoltzTraP2 26.3.1", "known_error": "In our tests on 28 metals, its plasma frequencies missed the measured ones by 13% in the median and were mostly too high, most of all in the magnets Fe and FeSn, at 1.7 and 2.6 times the measured."}, "notes": ["BoltzTraP2 interpolated the bands from 128 irreducible k-points. The sums over the Fermi surface are at 300 K, without spin–orbit coupling. The plasma frequency is Drude's, unscreened. All electrons are taken to have one mean free path λ, which isn't calculated. Correlations that make electrons heavier are left out.", "The remaining notes are on the crystal's structure and ground state.", "Sm is calculated as trivalent, with its 4f electrons held in the core, so their moment and levels are left out. Its PAW file is pslibrary's, regenerated with an added f projector that was set by agreement with VASP."], "structure": {"cell": {"a": 8.644, "c": 6.661}, "sites": [["Sm", "4d", "1/3", "2/3", 0], ["Sm", "6g", 0.2223, 0, 0.25], ["Si", "6g", 0.5883, 0, 0.25], ["C", "2b", 0, 0, 0]], "relaxed_in": "r²SCAN", "starting_structure": "a calculated one from the Materials Project"}, "values": {"plasma_frequency_eV": 1.75, "rms_fermi_velocity_1e5_m_per_s": 1.78, "resistivity_times_mean_free_path_1e-16_ohm_m2": 32.3, "lowest_plasma_frequency_eV": 1.02, "highest_plasma_frequency_eV": 2.66, "resistivity_times_mean_free_path_along_best_axis_1e-16_ohm_m2": 15.1, "resistivity_times_mean_free_path_along_worst_axis_1e-16_ohm_m2": 74.9}, "ground_state": {"method": "r²SCAN", "program": "our DFT code", "energy_above_hull_meV_per_atom": 65, "magnetic_order_without_4f_moments": "none"}, "notes_on_the_results": {"notes": ["The plasma frequency is 1.02 eV in the ab plane and 2.66 along c, with a root mean square of 1.75. On their own k-mesh, these sums have 0.88 states per eV and atom at the Fermi level.", "The resistivity times λ is 74.9 × 10⁻¹⁶ Ω m² in the ab plane and 15.1 along c, with a harmonic mean of 32.3."]}, "run_times": {"this_property": ["Our DFT code, r²SCAN single point with band energies, 5 runs (18 atoms, 150 k-points): from 9 s (bands at 28 k-points) to 27 s (bands at 320 k-points) on 16 vCPUs (AMD EPYC), summing to 91 s.", "BoltzTraP2, band interpolation and Boltzmann transport, 3 runs (18 atoms, 8 bands): from 2 s (28 irreducible k-points) to 2 s (128 irreducible k-points) on 4 vCPUs (Intel Xeon), summing to 6 s.", "Together these used 25 vCPU-minutes."]}}